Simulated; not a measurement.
{"formula": "BaSr3Mo4O12", "space_group": "P4/nmm", "property": "electric field gradients and quadrupole couplings", "method": {"name": "r²SCAN+U (U = 2.7 eV on Mo)", "program": "dft", "known_error": "In our tests on 74 crystals, none a known magnet or with a U, 83 quadrupole couplings lay typically 10% from the measured ones, but small ones can be far off, and in four salts with nearly degenerate d orbitals Fe's Mössbauer splittings were mostly 1.6 to 3 times too large."}, "notes": ["The gradients are for atoms at rest. Vzz is the tensor's principal value of largest size. A coupling is the size of eQVzz/h, for the isotope's tabulated quadrupole moment Q (Stone, IAEA, INDC(NDS)-0833, 2021). A site's number counts its element's sites in the structure's order.", "The gradients are those of the magnetic state, whose order, uneven filling of the orbitals or slight distortion can give a site a gradient or an asymmetry that the structure's symmetry forbids. Where it makes a site's atoms differ, the largest is given. An NQR line leaves out the hyperfine field of that order, which would split it.", "The remaining notes are on the crystal's structure and ground state.", "The gap in r²SCAN+U may be too narrow, but a U on Mo or W can also open a gap in a crystal that is really a metal.", "r²SCAN+U can choose the wrong magnetic order, or give one to a crystal that really has none.", "With a U, an order of the d orbitals can distort a crystal far more than it really does."], "caution": "The crystal's structure or ground state is in some doubt; see the notes after the results.", "structure": {"origin_choice": 2, "cell": {"a": 5.766, "c": 15.84}, "sites": [["Ba", "2a", 0.75, 0.25, 0], ["Sr", "2b", 0.75, 0.25, 0.5], ["Sr", "4f", 0.75, 0.25, 0.2512], ["Mo", "2c", 0.25, 0.25, 0.1279], ["Mo", "2c", 0.25, 0.25, 0.3755], ["Mo", "2c", 0.25, 0.25, 0.6251], ["Mo", "2c", 0.25, 0.25, 0.8714], ["O", "2c", 0.25, 0.25, 0.2561], ["O", "2c", 0.25, 0.25, 0.4953], ["O", "2c", 0.25, 0.25, 0.7523], ["O", "2c", 0.25, 0.25, 0.9936], ["O", "8j", 0.0046, 0.0046, 0.376], ["O", "8j", 0.0048, 0.0048, 0.8695]], "relaxed_in": "r²SCAN+U (U = 2.7 eV on Mo)", "starting_structure": "a guess, made by putting other elements into another crystal's structure, and relaxing or resizing it with learned potentials"}, "values": {"sites": {"Ba": {"Vzz_1e21_V_per_m2": -2.31, "asymmetry": 0.0, "isotope": "137Ba", "quadrupole_coupling_size_MHz": 13.2, "highest_NQR_line_MHz": 6.6}, "Sr1": {"Vzz_1e21_V_per_m2": -1.6, "asymmetry": 0.0, "isotope": "87Sr", "quadrupole_coupling_size_MHz": 11.8, "highest_NQR_line_MHz": 1.97}, "Sr2": {"Vzz_1e21_V_per_m2": -2.04, "asymmetry": 0.01, "isotope": "87Sr", "quadrupole_coupling_size_MHz": 15.0, "highest_NQR_line_MHz": 2.5}, "Mo1": {"Vzz_1e21_V_per_m2": 3.72, "asymmetry": 0.0, "isotope": "95Mo", "quadrupole_coupling_size_MHz": 1.98, "highest_NQR_line_MHz": 0.593}, "Mo2": {"Vzz_1e21_V_per_m2": 4.97, "asymmetry": 0.0, "isotope": "95Mo", "quadrupole_coupling_size_MHz": 2.65, "highest_NQR_line_MHz": 0.794}, "Mo3": {"Vzz_1e21_V_per_m2": 0.43, "asymmetry": 0.0, "isotope": "95Mo", "quadrupole_coupling_size_MHz": 0.227, "highest_NQR_line_MHz": 0.068}, "Mo4": {"Vzz_1e21_V_per_m2": 6.83, "asymmetry": 0.0, "isotope": "95Mo", "quadrupole_coupling_size_MHz": 3.63, "highest_NQR_line_MHz": 1.09}, "O1": {"Vzz_1e21_V_per_m2": 1.35, "asymmetry": 0.0, "Vzz_axis": "along c (towards a neighbouring Mo)", "isotope": "17O", "quadrupole_coupling_size_MHz": 0.837, "highest_NQR_line_MHz": 0.251}, "O2": {"Vzz_1e21_V_per_m2": 1.91, "asymmetry": 0.0, "Vzz_axis": "along c (towards a neighbouring Mo)", "isotope": "17O", "quadrupole_coupling_size_MHz": 1.18, "highest_NQR_line_MHz": 0.355}, "O3": {"Vzz_1e21_V_per_m2": 1.28, "asymmetry": 0.0, "Vzz_axis": "along c (towards a neighbouring Mo)", "isotope": "17O", "quadrupole_coupling_size_MHz": 0.793, "highest_NQR_line_MHz": 0.238}, "O4": {"Vzz_1e21_V_per_m2": 2.67, "asymmetry": 0.0, "Vzz_axis": "along c (towards a neighbouring Mo)", "isotope": "17O", "quadrupole_coupling_size_MHz": 1.65, "highest_NQR_line_MHz": 0.495}, "O5": {"Vzz_1e21_V_per_m2": 4.54, "asymmetry": 0.69, "Vzz_axis": "at right angles to c (towards a neighbouring Mo)", "isotope": "17O", "quadrupole_coupling_size_MHz": 2.81, "highest_NQR_line_MHz": 0.784}, "O6": {"Vzz_1e21_V_per_m2": 4.7, "asymmetry": 0.73, "Vzz_axis": "at right angles to c (towards a neighbouring Mo)", "isotope": "17O", "quadrupole_coupling_size_MHz": 2.91, "highest_NQR_line_MHz": 0.804}}}, "ground_state": {"method": "r²SCAN+U", "program": "dft", "energy_above_hull_meV_per_atom": 21, "magnetic_order": "ferrimagnetic"}, "notes_on_the_results": {"notes": ["By Löwdin's projections, O4's p orbital along the axis of Vzz holds 1.61 electrons, and the two across it 1.67 each on average; O5's p orbital along the axis of Vzz holds 1.58 electrons, and the two across it 1.71 each on average; O6's p orbital along the axis of Vzz holds 1.58 electrons, and the two across it 1.71 each on average. These counts move charge from anions to cations, so they compare only between sites with like neighbours, and to about 0.03 electron. In our tests an imbalance of under 0.2 electron followed the gradient poorly.", "The remaining notes are on the crystal's structure and ground state.", "The crystal's relaxation began in space group P4/mmm with 20 atoms in the primitive cell, and didn't keep that symmetry.", "The pattern of the opposed spins is in doubt, since the order that was lowest in rougher runs seems to lack a change of structure by which the ground state gained.", "Against the structure on which the magnetic orders were first compared, the lowest one's relaxation shifts atoms by up to 0.12 Å.", "The electrons with a U may settle in several states, and this is the lowest that a search found in this cell."]}, "run_times": {"this_property": ["r²SCAN+U single point with electric field gradients (40 atoms, 100 k-points, spin-polarised): 48 s on 16 vCPUs (AMD EPYC).", "r²SCAN+U single point (40 atoms, 100 k-points, spin-polarised): 62 s on 16 vCPUs (AMD EPYC).", "Together these used 29 vCPU-minutes."]}}